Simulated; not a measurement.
{"formula": "V2O3(SeO4)2", "space_group": "C2/c", "property": "point defect", "of": {"defect": "C on O's site", "site": ["O", "8f", 0.2445, 0.151, 0.2805]}, "method": {"name": "DD-RSH-CAM supercell at one k-point, with the atoms held where r²SCAN left them after a search in PBEsol, and corrected for its size", "program": "VASP 6.6.1, with our DFT code for the band gap and the permittivities, and pydefect 0.10.1 for the correction", "known_error": "Four deep acceptors' levels were 0.4 to 1.2 eV deeper than measured."}, "notes": ["The remaining notes are on the crystal's structure and ground state.", "In our tests on thirteen oxides of pentavalent V, the gap in r²SCAN was from 13% narrower than the measured one to 30% wider, and more often wider."], "caution": "Some of these results are doubtful; see the notes after them.", "values": {"host_band_gap_eV": 5.45, "stable_charges": [4, 2, 1, 0], "further_charges_may_be_stable": true, "transition_levels": [{"charges": "+4/+2", "above_valence_band_eV": 2.38, "below_conduction_band_eV": 3.07}, {"charges": "+2/+1", "above_valence_band_eV": 2.59, "below_conduction_band_eV": 2.86}, {"charges": "+1/0", "above_valence_band_eV": null, "below_conduction_band_eV": null}]}, "structure": {"cell": {"a": 15.398, "b": 5.567, "c": 9.815, "beta": 111.54}, "sites": [["V", "8f", 0.1214, 0.0863, 0.2933], ["Se", "8f", 0.1467, 0.3647, 0.5995], ["O", "4e", 0, 0.1123, 0.25], ["O", "8f", 0.0909, 0.4059, 0.1254], ["O", "8f", 0.0956, 0.1095, 0.6181], ["O", "8f", 0.1474, 0.3634, 0.4306], ["O", "8f", 0.1514, 0.1157, 0.9113], ["O", "8f", 0.2445, 0.151, 0.2805]], "relaxed_in": "r²SCAN", "starting_structure": "a calculated one from the Materials Project"}, "ground_state": {"method": "r²SCAN", "program": "our DFT code", "energy_above_hull_meV_per_atom": 28, "magnetic_order": "none"}, "notes_on_the_results": {"notes": ["Charges from +4 to −2 were calculated, in a supercell of 90 atoms whose images lie 9.8 Å apart. There, at one mean-value k-point, away from Γ, VASP relaxed 25 defect structures with PBEsol, and then, with r²SCAN, the best at each charge that the defect held. A relaxation stops, often at its first step in the second functional, once it is predicted to gain under 4 meV more in the first or 8 meV in the second, and that gain is counted. One that runs out of steps may have up to 50 meV left. The size correction (after Kumagai and Oba) uses a static permittivity of 7.6 to 17.9 by axis. Of three sites it is on the one that is lowest at a charge of −2, by 0.11 and 1.81 eV in PBEsol. Its other charges were started only there, and on another site its levels may differ. Of the six sites that O has, only three were calculated.", "VASP then ran DD-RSH-CAM on eight of the defect's structures and on the perfect cell, with the atoms held. Those are the states that were stable in r²SCAN or might become so, and the hybrid hasn't tested any other charge. The valence-band top is the perfect cell's highest level, moved by r²SCAN's step from its k-point to the true top, and the gap of 5.4 eV is DD-RSH-CAM's by our DFT code. DD-RSH-CAM's share of exact exchange falls from 100% at short range to 24% at long range, which is the inverse of the crystal's electronic permittivity, and is half way between at 0.4 Å. Where a band edge is made of d levels whose shell isn't full, DD-RSH-CAM's gap can be far too wide: by 1 to 3 eV in the monoxides from MnO to NiO (Liu et al., 2020, J. Phys.: Condens. Matter 32, 015502). In our tests it is 0.7 eV too wide in TiO₂, whose shell is empty, and in LiCoO₂, whose cobalt has no moment, it is 6.5 eV where HSE06 gives 4.2.", "As the Fermi level rises through the gap, the defect's charge goes from +4 to +2, then +1, then 0. (+4/+2) lies 2.38 eV above the valence-band top and 3.07 eV below the conduction-band bottom. It takes more than one electron at once (negative U), and there the charge +3 lies 0.38 eV higher. (+2/+1) lies 2.59 eV above the valence-band top and 2.86 eV below the conduction-band bottom. (+1/0) isn't settled: at a charge of 0, a further electron may well be held like the one before it, but this method can't show by how much. It isn't known whether the defect can turn negative.", "Counting from the valence-band top, the study from r²SCAN's energies, in HSE06's gap of 3.7 eV, has (+4/+2) at 1.30 eV; (+2/+1) at 2.46 eV; (+1/0) not settled. That puts (+4/+2) 2.44 eV and (+2/+1) 1.27 eV below HSE06's conduction-band bottom. That study's energy at a charge of +1 isn't plain r²SCAN's, whose self-interaction tends to spread a carrier. The trapped electron's energy is taken from its orbital, as calculated in the same structure without that carrier.", "At a charge of +1, with one unpaired electron and 64% of the atoms' spin on one V, it has 2 O at 1.17 Å, where O had 1 Se at 1.66 Å and 1 V at 1.98 Å (of which 1 V is now 3.35 Å away and 1 Se is now 3.14 Å away), and lies 2.7 Å off the site, and 3 O atoms have moved 1.3 to 1.6 Å off their sites. At a charge of +2, it has 2 O at 1.17 Å, where O had 1 Se at 1.66 Å and 1 V at 1.98 Å (of which 1 V is now 3.37 Å away and 1 Se is now 3.14 Å away), and lies 2.7 Å off the site, and 3 O atoms have moved 1.3 to 1.6 Å off their sites. At a charge of +4, it has 2 O at 1.17 Å, where O had 1 Se at 1.66 Å and 1 V at 1.98 Å (of which 1 V is now 3.23 Å away and 1 Se is now 3.07 Å away), and lies 1.9 Å off the site, and one O atom has moved 1.4 Å towards the defect's site.", "At a charge of +3, DD-RSH-CAM leaves a force of 4.0 eV/Å, net of any in the perfect cell, on an atom of a localised state that misses being stable by 0.38 eV, so that state might gain up to some tenths of an eV by relaxing. With self-interaction taken out, the study in r²SCAN traps an electron 1.27 eV from the conduction-band bottom, at a charge of +1. Methods can differ by half an eV or more on such a carrier, even on one structure.", "These further numbers aren't settled. By DD-RSH-CAM's own states, at +4, +3, +2, +1, 0, −1 and −2, (+1/0) lies 2.05 eV inside the conduction band.", "No charge more positive than +4 was calculated, though it may reach one, so a level may be missing. At a charge of +1 and +2 it has moved so far that it is really an interstitial beside a vacancy. Only the nearest neighbours are listed, so longer bonds may be left out."]}, "run_times": {"this_property": ["Our DFT code, r²SCAN DFPT permittivity and Born charges with their ground state (30 atoms, 36 k-points, further k-points of its own for the field's response): 69 s on 4 vCPUs (Intel Xeon 6975P-C).", "Our DFT code, RPA@r²SCAN dielectric matrix at one q-point with its ground state (30 atoms, 3 k-points, 1,632 empty bands, 150 eV screening cutoff): 61 s on 16 vCPUs (AMD EPYC).", "Our DFT code, DD-RSH-CAM single point (30 atoms, 30 k-points): 3.5 min on 16 vCPUs (AMD EPYC).", "Our DFT code, DD-RSH-CAM's screened stand-in single point with band energies (30 atoms, 30 k-points, bands at 2 k-points): 4.2 min on 16 vCPUs (AMD EPYC).", "Our DFT code, r²SCAN single point (30 atoms, 30 k-points): 16 s on 4 vCPUs (Intel Xeon Platinum 8488C).", "Our DFT code, HSE06 single point with band energies (30 atoms, 30 k-points, bands at 2 k-points): 4.3 min on 16 vCPUs (AMD EPYC).", "Our DFT code, r²SCAN single point with band energies (30 atoms, 60 k-points, bands at 4 k-points): 10 s on 16 vCPUs (AMD EPYC).", "Our DFT code, r²SCAN DFPT Γ-point phonons, permittivity and Born charges with their ground state (30 atoms, 36 k-points, further k-points of its own for the field's response): 6 s on one H100 GPU.", "pydefect, finite-size charge corrections, 40 runs: 2 to 5 s each on 4 vCPUs, summing to 1.8 min.", "Its runs, timed or not, include those on the perfect crystal, and the semilocal search for the defect's structures."]}}